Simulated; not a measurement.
{"formula": "Hf2Cu3Ag", "space_group": "P4mm", "property": "Bader charges", "method": {"name": "r²SCAN, with Bader's analysis of the density", "program": "our DFT code", "known_error": "In our tests on over 100 crystals, our DFT code's and VASP's mean charges of an element differed by 0.01 e in the median, and by about 0.3 e at most, in perchlorates, where our DFT code's match a calculation with all the electrons."}, "notes": ["Sites are numbered by element in the order of the structure's list, and are given only where an element's atoms differ by 0.05 e or more.", "A Bader charge is not an oxidation state: in a salt it's usually smaller, and in an alloy it also counts how the atoms share the space.", "Our own script averages the atoms' charges, and gives any maximum of the density on a bond between two like atoms of a non-metal or metalloid to those atoms.", "Electrons between the atoms, as in an electride, count as an atom's unless the density has a maximum there.", "The values leave out spin–orbit coupling."], "caution": "The crystal's structure or ground state is in some doubt; see the notes after the results.", "values": {"mean_charges_e": {"Hf": 1.41, "Cu": -0.68, "Ag": -0.79}, "charges_of_unlike_sites_e": {"Cu1": -0.69, "Cu2": -0.62, "Cu3": -0.72}, "mean_basin_volumes_Å3": {"Hf": 14.6, "Cu": 15.4, "Ag": 19.2}}, "structure": {"cell": {"a": 3.314, "c": 8.618}, "sites": [["Hf", "1a", 0, 0, 0], ["Hf", "1b", 0.5, 0.5, 0.4795], ["Cu", "1a", 0, 0, 0.3105], ["Cu", "1a", 0, 0, 0.6485], ["Cu", "1b", 0.5, 0.5, 0.169], ["Ag", "1b", 0.5, 0.5, 0.8057]], "relaxed_in": "r²SCAN", "starting_structure": "a calculated one from the Open Quantum Materials Database"}, "ground_state": {"method": "r²SCAN", "program": "our DFT code", "energy_above_hull_meV_per_atom": 93, "magnetic_order": "ferromagnetic"}, "notes_on_the_results": {"notes": ["The remaining notes are on the crystal's structure and ground state.", "DFT often gives a metal weak moments that the real one lacks, so this one's may not be real."]}, "run_times": {"this_property": ["Our DFT code, r²SCAN single point with Bader charges (6 atoms, 968 k-points, spin-polarised): 2.1 min on 4 vCPUs (AMD EPYC)."]}}